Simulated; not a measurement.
{"material": "perovskite CaTiO₃, as a (111) film clamped to the lattice of SrRuO₃", "wanted": "its permittivity, soft modes and gap, as a capacitor's dielectric", "series": ["perovskite ATiO₃, as a (111) film clamped to the lattice of SrRuO₃: A changes", "perovskite CaTiO₃, as a (hkl) film clamped to the lattice of SrRuO₃: the film's plane changes"], "method": "Plane-wave PAW DFT in VASP 6.6.1 (a patched build, r10), at 0 K and without spin, in a neutral periodic cell, Ca₄Ti₄O₁₂. It has a cutoff of 600 eV, mostly the GW potentials, a correction for Pulay stress, and 16 k-points, moved a quarter of a step off Γ. The learned potential PET-MAD searched for distortions from 33 shaken starts, and PBEsol relaxed its lowest minimum. Each functional relaxed the atoms and the lattice itself, and went on downhill wherever a vibration at Γ was unstable, alone or with a strain, whose stiffness was taken from the learned potential. So only distortions with this cell's period were tried. The film is a bulk cell with no surfaces, which can stretch and shear out of its plane. Its strain is counted from the stress-free cell's lattice in the same functional, made cubic at its own volume, and is positive in tension. The electrode gives only its lattice, which is relaxed in that functional without spin. The misfit is between the two crystals' lattices, each averaged to its ideal phase's symmetry. Force constants are by central differences: along all 57 directions in PBEsol, and along the soft and polar ones (10 in r²SCAN+rVV10 and 12 in the LDA) in the others, with PBEsol's between the rest. Optical permittivities and Born charges are by perturbation theory, which VASP doesn't have for meta-GGAs. So each permittivity that is labelled r²SCAN+rVV10 has that functional's structure and forces, but PBEsol's optical part and Born charges on that structure. For fields of 1 MV/cm, the atoms are relaxed at fixed strain under the field's forces on their zero-field Born charges, with the symmetry that the field leaves. Gaps are on a finer mesh through Γ. A hybrid's is for the r²SCAN+rVV10 structure, as PBEsol's gap there plus the hybrid's change from it on a coarse mesh. The dielectric-dependent hybrid is PBE0 with its share of exact exchange set to 1 over PBEsol's mean optical permittivity there.", "definitions": "Permittivities are relative and at fixed strain, for one domain with classical ions at 0 K, and have no part from moving walls, hopping defects or carriers. a, b and c are the conventional axes of the ideal perovskite structure, as this cell deforms them. Where it shears them, values along a, b and c are along the three perpendicular directions that lie nearest to them. A mean is a third of the trace. A numerical range is for every force constant being 0.1 eV/Å² stiffer or softer, and a permittivity is given as over a value where a direction that carries a dipole is too flat to resolve. The permittivity between two fields is the change in electric displacement over the change in field, each applied to the relaxed cell. An axis's soft mode is the lowest transverse vibration that gives at least a tenth of the ions' permittivity along it, or else the one that gives most. Where several give about a tenth, a slight change in the forces can change which that is. Even with no strain, a film's plane can split equal vibrations, and so their share. A negative frequency is an imaginary one. A polar distortion is one that allows a polarisation which the ions on their ideal sites wouldn't, and may be only a dopant's off-centring. Shifts are from the nearest ideal sites, less the anions' mean shift. Their polarisation has no part from the electrons, and includes that of the atoms that move around a dopant or vacancy, which isn't ferroelectricity. Space groups hold within 0.012 Å, and coordinations are Hoppe's effective ones. A cell's framework is the bonds of the cations on Ti's sites, up to 1.3 times each one's mean length. The cell counts as its phase while it keeps most of the ideal framework's bonds, gains few others, and keeps roughly its shape, so it may be tilted, distorted, or rebuilt around a dopant.", "known_errors": ["Against measurements, where the first method is judged by marks that were set beforehand. In these checks alone, a cell with any polar distortion counts as having a 1/ε of 0, since none of the measured crystals is ferroelectric.", "1/ε of titanates and KTaO₃ at room temperature, in r²SCAN+rVV10, PBEsol and the LDA: 5 values are off by a mean 46%, 61% and 32%, or with signs −43%, −61% and −12% (mark 20%). That misses. Scored again afterwards, with each polar cell's own permittivity: 5 values are off by a mean 36%, 42% and 32%, or with signs −33%, −41% and −12%.", "1/ε of rutile, titanates and BaZrO₃ under 50 K, in r²SCAN+rVV10, PBEsol and the LDA: 6 values are off by a mean 32%, 49% and 31%, or with signs −27%, −49% and −2.7% (mark 20%). That misses.", "1/ε between undoped oxides or their axes, in r²SCAN+rVV10, PBEsol and the LDA: 20 changes are off by 23%, 24% and 26% of their mean size (mark 50%); the sign is right in 20, 20 and 20 of 20 (mark 80%). That passes. Scored again afterwards, with each polar cell's own permittivity: 20 changes are off by 24%, 26% and 26% of their mean size; the sign is right in 20, 19 and 20 of 20.", "Whether a crystal, alloy or strained film is ferroelectric when cold, in r²SCAN+rVV10, PBEsol and the LDA: it's right in 17, 15 and 17 of 19 (mark 80%). That passes.", "Anatase's soft mode under strain, with no measurement on strained rutile, in r²SCAN+rVV10, PBEsol and the LDA: 3 changes are off by 113%, 121% and 62% of their mean size (mark 50%); the sign is right in 3, 3 and 3 of 3 (mark 100%). That misses.", "SrTiO₃'s permittivity between ±1 MV/cm at room temperature, from a fit that is probably extrapolated, and which of two directions in rutile a field lowers more, in r²SCAN+rVV10, PBEsol and the LDA: 1 value is off by 39%, 54% and 17%, or with signs 39%, 54% and 17% (mark 30%); the sign is right in 1, 1 and 1 of 1 (mark 100%). That misses.", "Undoped oxides' soft modes at room temperature, in r²SCAN+rVV10, PBEsol and the LDA: 11 values are off by a mean 17%, 27% and 15%, or with signs −14%, −27% and −9% (mark 15%). That misses.", "Lattice constants from rutile to RuO₂, IrO₂ and SnO₂, in r²SCAN+rVV10, PBEsol and the LDA: 6 changes are off by 10%, 17% and 16% of their mean size (mark 20%); the sign is right in 6, 6 and 6 of 6 (mark 100%). That passes.", "Undoped oxides' lattice constants at room temperature, in r²SCAN+rVV10, PBEsol and the LDA: 12 values are off by a mean 0.2%, 0.3% and 1.2%, or with signs −0.2%, −0.3% and −1.2% (mark 0.5%). That passes.", "Undoped oxides' optical permittivity, which for the first method is PBEsol's on its structure, in r²SCAN+rVV10, PBEsol and the LDA: 7 values are off by a mean 15%, 16% and 15%, or with signs 15%, 16% and 15% (mark 10%). That misses.", "Undoped oxides' gaps, mostly optical ones, in HSE06, the dielectric-dependent hybrid, r²SCAN+rVV10, PBEsol and the LDA: 18 values are off by a mean 8%, 6%, 29%, 42% and 40%, or with signs −2.6%, 3.0%, −29%, −42% and −40% (mark 10%); 11 changes are off by 38%, 20%, 38%, 48% and 43% of their mean size (mark 50%); the sign is right in 10, 11, 10, 9 and 10 of 11 (mark 80%). That passes.", "Undoped CaTiO₃'s permittivity in r²SCAN+rVV10 is about 290 to 590 along its axes, against a measured 170 at room temperature (quoted by Železný and others).", "A ferroelectric cell's permittivity is that of one frozen domain. So a dopant or strain that makes it more polar can lower it here, and yet raise it at room temperature, by bringing the Curie point nearer. No such permittivity has a check against measurements.", "A finer k-mesh moved a soft mode's force constant by up to 0.1 eV/Å² in rutile, anatase and SrTiO₃, which is about 3% of a permittivity of 100, and 30% of one of 1,000. Equivalent axes can differ by as much. Four cases were repeated whole on finer meshes, which moved their gaps by under 1%.", "In the first 63 repeats in Quantum ESPRESSO, with other potentials, PBEsol's 1/ε differed by a median 3%. Soft crystals differed more: KTaO₃'s permittivity was about 330 here and 2,500 there, and BaO's 109 and 75.", "The learned potential slightly favours polar forms. Of the first 135 cells that were searched again from another seed, two ended lower, by 1 and 4 meV per formula unit. "], "doubts": ["Some of these results are doubtful; see the notes after them."], "static_permittivity_normal_to_the_film": {"r²SCAN+rVV10": 155, "PBEsol": 169, "LDA": 175}, "static_permittivity_along_a_b_c": {"r²SCAN+rVV10": [213, 213, 73.1], "PBEsol": [217, 217, 70.6], "LDA": [205, 205, 116]}, "mean_static_permittivity": {"r²SCAN+rVV10": 167, "PBEsol": 168, "LDA": 175}, "principal_static_permittivities": {"r²SCAN+rVV10": [71.1, 177, 252], "PBEsol": [69.0, 199, 238], "LDA": [116, 205, 205]}, "optical_permittivity_along_a_b_c": {"PBEsol on the r²SCAN+rVV10 structure": [6.06, 6.06, 5.87], "PBEsol": [6.05, 6.05, 5.83], "LDA": [6.25, 6.25, 6.11]}, "normal to the film": {"static_permittivity's_numerical_range": {"r²SCAN+rVV10": [142, 171], "PBEsol": [153, 190], "LDA": [163, 190]}, "permittivity_between_fields_of_±1_MV_per_cm": {"r²SCAN+rVV10": 219, "PBEsol": 223, "LDA": 235}, "polarisation_gained_in_each_field_uC_per_cm2": {"r²SCAN+rVV10": [27.71, 10.86], "PBEsol": [28.21, 11.08], "LDA": [19.23, 22.2]}, "energy_stored_in_each_field_J_per_cm3": {"r²SCAN+rVV10": [16.75, 5.24], "PBEsol": [16.01, 5.2], "LDA": [9.48, 9.67]}}, "soft_mode_along_a_b_c_per_cm": {"r²SCAN+rVV10": [80, 80, 126], "PBEsol": [75, 75, 122], "LDA": [91, 91, 129]}, "its_share_of_the_ions'_permittivity": {"r²SCAN+rVV10": [0.27, 0.27, 0.24], "PBEsol": [0.32, 0.32, 0.25], "LDA": [0.28, 0.28, 0.67]}, "the_cell's_lowest_and_highest_optical_vibration_per_cm": {"PBEsol": [75, 776]}, "gap_eV": {"r²SCAN+rVV10": 2.96, "PBEsol": 2.58, "LDA": 2.43, "HSE06": 4.13, "dielectric-dependent hybrid": 4.1}, "dielectric-dependent_hybrid's_share_of_exact_exchange": 0.167, "space_group": {"r²SCAN+rVV10": "Pc, with a polar distortion", "PBEsol": "Pc, with a polar distortion", "LDA": "Pc, with a polar distortion"}, "a_b_c_A": {"r²SCAN+rVV10": [3.844, 3.844, 3.871], "PBEsol": [3.835, 3.835, 3.865], "LDA": [3.798, 3.798, 3.821]}, "angles_deg": {"r²SCAN+rVV10": [91.6, 91.6, 92.0], "PBEsol": [91.5, 91.5, 91.9], "LDA": [91.7, 91.7, 92.0]}, "volume_per_formula_unit_A3": {"r²SCAN+rVV10": 57.13, "PBEsol": 56.78, "LDA": 55.03}, "mean_polar_shift_of_Ti_along_a_b_c_A": {"r²SCAN+rVV10": [-0.049, -0.049, 0.094], "PBEsol": [-0.049, -0.049, 0.099], "LDA": [-0.027, -0.027, 0.067]}, "polarisation_of_the_ions'_shifts_by_formal_charges_uC_per_cm2": {"r²SCAN+rVV10": 16.7, "PBEsol": 17.3, "LDA": 11.2}, "mean_angle_at_the_anions_that_join_octahedra_deg": {"r²SCAN+rVV10": 154.3, "PBEsol": 153.8, "LDA": 153.4}, "as_a_film": {"normal_along_a_b_c": [0.58, 0.58, 0.57], "electrode's_a_A": {"r²SCAN+rVV10": [3.91], "PBEsol": [3.9], "LDA": [3.864]}, "strain_of_a_that_sets_the_plane_percent": {"r²SCAN+rVV10": [2.65], "PBEsol": [2.53], "LDA": [2.58]}, "mean_stress_in_the_plane_GPa": {"r²SCAN+rVV10": 7.4, "PBEsol": 6.4, "LDA": 7.5}, "energy_over_the_stress-free_cell_meV_per_formula_unit": {"r²SCAN+rVV10": 68.5, "PBEsol": 55.4, "LDA": 65.2}}, "what_explains_them_in_r²SCAN+rVV10": {"by_element": {"Ca": {"mean_bond_A": 2.486, "shortest_bond_A": 2.319, "coordination": 7.6, "largest_shift_A": 0.29, "mean_PBEsol_born_charge_along_a_b_c_e": [2.45, 2.45, 2.44]}, "Ti": {"mean_bond_A": 1.959, "shortest_bond_A": 1.876, "coordination": 5.7, "largest_shift_A": 0.12, "mean_PBEsol_born_charge_along_a_b_c_e": [6.61, 6.61, 6.33]}, "O": {"largest_shift_A": 0.45, "mean_PBEsol_born_charge_along_a_b_c_e": [-3.02, -3.02, -2.92]}}, "framework's_bonds": {"ideal": 24, "lost": 0, "new": 0}, "valence_edge": {"over_the_mean_potential_at_the_oxygen_cores_eV": 121.84, "elements'_shares": {"O": 0.95}}, "conduction_edge": {"over_the_mean_potential_at_the_oxygen_cores_eV": 124.8, "elements'_shares": {"Ti": 0.92, "O": 0.06}}}, "changes": {"from": "perovskite CaTiO₃, as a (111) film at 0% biaxial strain", "1000 over the static permittivity normal to the film": {"r²SCAN+rVV10": 5.0, "PBEsol": 2.3, "LDA": 0.7, "methods_agree_on_the_sign": "yes"}, "1000 over the mean static permittivity": {"r²SCAN+rVV10": 5.6, "PBEsol": 2.4, "LDA": 1.6, "methods_agree_on_the_sign": "yes"}, "the permittivity between fields of ±1 MV/cm normal to the film": {"r²SCAN+rVV10": -1.0, "PBEsol": -22.0, "LDA": 76.0, "methods_agree_on_the_sign": "no"}, "the gap, in eV": {"r²SCAN+rVV10": 0.16, "PBEsol": 0.12, "LDA": 0.05, "HSE06": 0.2, "dielectric-dependent hybrid": 0.27, "methods_agree_on_the_sign": "yes"}}, "r²SCAN+rVV10_structure": {"cell_A": [[3.777, 3.777, -0.08], [3.91, -3.91, 0.0], [0.132, 0.132, -7.739]], "fractional_positions": {"Ca": "0.9855 0.9529 0.4941; 0.0089 0.0445 0.0001; 0.5089 0.4555 0.5001; 0.4855 0.5471 0.9941", "Ti": "0.9947 0.4927 0.7405; 0.9876 0.5025 0.2430; 0.4876 0.9975 0.7430; 0.4947 0.0073 0.2405", "O": "0.0799 0.5206 0.5039; 0.9260 0.4808 0.0054; 0.2941 0.2895 0.7923; 0.4260 0.0192 0.5054; 0.2967 0.2893 0.2121; 0.5799 0.9794 0.0039; 0.2142 0.7896 0.7954; 0.2123 0.7917 0.2132; 0.7967 0.2107 0.7121; 0.7123 0.7083 0.7132; 0.7941 0.2105 0.2923; 0.7142 0.7104 0.2954"}}, "notes_on_the_results": {"doubts": ["In the LDA a field of 1 MV/cm seems to switch the cell to another polarisation or form, which may even lie slightly lower, so the permittivity between the fields includes that jump, and may not be reversible.", "In r²SCAN+rVV10 and PBEsol a field of 1 MV/cm polarises it over 50% more than its static permittivity would, so it's probably driven into or near another form, and may not come back.", "In r²SCAN+rVV10, PBEsol and the LDA the cell is polar, so its permittivity may be a frozen ferroelectric's, and far from that at room temperature."]}, "run_times": ["a search with the learned potential PET-MAD, 3 runs (20 atoms): 70 to 105 s each on 16 vCPUs (AMD EPYC, Intel Xeon).", "PBEsol relaxation in VASP, 5 runs (20 atoms): 103 to 1,332 s each on 16 vCPUs (AMD EPYC, Intel Xeon).", "PBEsol forces on displaced atoms in VASP, 6 runs (20 atoms): 582 to 1,125 s each on 16 vCPUs (AMD EPYC).", "r²SCAN+rVV10 relaxation in VASP, 3 runs (20 atoms): 572 to 2,132 s each on 16 vCPUs (AMD EPYC, Intel Xeon).", "PBEsol permittivity and Born charges by perturbation theory in VASP, 3 runs (20 atoms): 670 to 872 s each on 16 vCPUs (AMD EPYC).", "r²SCAN+rVV10 forces on displaced atoms in VASP, 6 runs (20 atoms): 498 to 1,066 s each on 16 vCPUs (AMD EPYC, Intel Xeon).", "r²SCAN+rVV10 relaxation under constant forces in VASP, 5 runs (20 atoms): 635 to 1,274 s each on 16 vCPUs (AMD EPYC, Intel Xeon).", "r²SCAN+rVV10 levels on a fine mesh in VASP (20 atoms): 456 s on 16 vCPUs (AMD EPYC).", "PBEsol relaxation under constant forces in VASP, 2 runs (20 atoms): 166 to 481 s each on 16 vCPUs (Intel Xeon).", "PBEsol levels on a fine mesh in VASP, 3 runs (20 atoms): 107 to 192 s each on 16 vCPUs (AMD EPYC, Intel Xeon).", "LDA relaxation in VASP, 3 runs (20 atoms): 141 to 1,963 s each on 16 vCPUs (AMD EPYC).", "LDA forces on displaced atoms in VASP, 4 runs (20 atoms): 142 to 623 s each on 16 vCPUs (AMD EPYC, Intel Xeon).", "LDA permittivity and Born charges by perturbation theory in VASP (20 atoms): 753 s on 16 vCPUs (AMD EPYC).", "LDA relaxation under constant forces in VASP, 2 runs (20 atoms): 430 to 632 s each on 16 vCPUs (AMD EPYC).", "LDA levels on a fine mesh in VASP (20 atoms): 132 s on 16 vCPUs (AMD EPYC).", "HSE06 single point in VASP, 2 runs (20 atoms): 275 to 455 s each on 32 vCPUs (AMD EPYC).", "dielectric-dependent hybrid single point in VASP (20 atoms): 355 s on 32 vCPUs (AMD EPYC)."]}